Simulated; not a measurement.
{"formula": "Al(NH3)2I3", "space_group": "C2/m", "property": "electric field gradients and quadrupole couplings", "method": {"name": "r²SCAN+rVV10", "program": "dft", "known_error": "In our tests on 74 crystals, 83 quadrupole couplings of various elements lay typically 10% from the measured ones, and within 25% four times in five, though small ones can be far off."}, "notes": ["The gradients are for atoms at rest. Vzz is the tensor's principal value of largest size. A coupling is the size of eQVzz/h, for the isotope's tabulated quadrupole moment Q (Stone, IAEA, INDC(NDS)-0833, 2021). A site's number counts its element's sites in the structure's order.", "Spin–orbit coupling is left out, which can move the gradients at and beside I. In our tests it moved some heavy elements' by next to nothing, and Bi's in Bi₂Se₃ by over half.", "Our tests had no ²H, and no ¹⁴N in a molecule. Where water or a CH₃, NH₃ or NH₄ group turns, a measured coupling is an average, and can be far smaller.", "The remaining notes are on the crystal's structure and ground state.", "The gap in r²SCAN+rVV10 is typically 20 to 30% too narrow, by our tests."], "caution": "Some of these results are doubtful; see the notes after them.", "structure": {"cell": {"a": 11.984, "b": 5.642, "c": 7.806, "beta": 129.05}, "sites": [["Al", "2a", 0, 0, 0], ["N", "4i", 0.0125, 0, 0.758], ["H", "4i", 0.0869, 0, 0.3938], ["H", "8j", 0.0666, 0.1459, 0.7659], ["I", "2b", 0, 0.5, 0], ["I", "4i", 0.292, 0, 0.2967]], "relaxed_in": "r²SCAN+rVV10", "starting_structure": "a calculated one, made by putting other elements into a structure from the Materials Project or the Crystallography Open Database and relaxing it with the learned potential PET-OMat"}, "values": {"sites": {"Al": {"Vzz_1e21_V_per_m2": -4.49, "asymmetry": 0.82, "isotope": "27Al", "quadrupole_coupling_size_MHz": 15.9, "highest_NQR_line_MHz": 4.33}, "N": {"Vzz_1e21_V_per_m2": -3.9, "asymmetry": 0.05, "isotope": "14N", "quadrupole_coupling_size_MHz": 1.93, "highest_NQR_line_MHz": 1.47}, "H1": {"Vzz_1e21_V_per_m2": 3.36, "asymmetry": 0.04, "isotope": "2H", "quadrupole_coupling_size_MHz": 0.232, "highest_NQR_line_MHz": 0.176}, "H2": {"Vzz_1e21_V_per_m2": 3.21, "asymmetry": 0.05, "isotope": "2H", "quadrupole_coupling_size_MHz": 0.222, "highest_NQR_line_MHz": 0.169}, "I1": {"Vzz_1e21_V_per_m2": 51.7, "asymmetry": 0.12, "Vzz_axis": "along b (towards a neighbouring Al)", "isotope": "127I", "quadrupole_coupling_size_MHz": 859, "highest_NQR_line_MHz": 257}, "I2": {"Vzz_1e21_V_per_m2": 34.8, "asymmetry": 0.13, "Vzz_axis": "towards a neighbouring Al", "isotope": "127I", "quadrupole_coupling_size_MHz": 579, "highest_NQR_line_MHz": 173}}}, "ground_state": {"method": "r²SCAN+rVV10", "program": "dft", "energy_above_hull_meV_per_atom": 32, "magnetic_order": "none"}, "notes_on_the_results": {"notes": ["By Löwdin's projections, I1's p orbital along the axis of Vzz holds 1.54 electrons, and the two across it 1.94 each on average; I2's p orbital along the axis of Vzz holds 1.62 electrons, and the two across it 1.92 each on average. These counts move charge from anions to cations, so they compare only between sites with like neighbours, and to about 0.03 electron. In our tests such counts followed large changes of a gradient, but not always those of about 10%.", "Where the asymmetry is near 1, Vzz's sign and axis say little."]}, "run_times": {"this_property": ["r²SCAN+rVV10 single point with electric field gradients (12 atoms, 200 k-points): 10 s on 16 vCPUs (Intel Xeon).", "r²SCAN+rVV10 single point (12 atoms, 200 k-points): 13 s on 16 vCPUs (Intel Xeon).", "Together these used 6.1 vCPU-minutes."]}}